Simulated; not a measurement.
{"formula": "Mg2ZnWN4", "space_group": "I-42m", "property": "relaxed structure and formation energy", "method": {"name": "r²SCAN", "program": "dft", "known_error": "On compounds other than oxides and halides in our tests, it missed measured formation enthalpies by 0.06 eV per atom and volumes by 1.6% on average. Its competing phases and elements may have used any of our builds. Put on one zero, their energies agreed within 0.13 meV per atom in nine of ten, but about one magnetic run in fifty ended in another state."}, "notes": ["A learned potential took the relaxation's first steps, and DFT finished it. No distortion of lower symmetry was looked for, except any that an order of spins or orbitals brings, so the crystal may be unstable against one.", "The values with spin–orbit coupling rest on a further run, with no atom moved. All the others leave it out.", "The hull is built from a list of measured and predicted phases of these elements, in the same method. Most of those were relaxed by a learned potential and then loosely by DFT, which in a few left the potential's cell as it was.", "In our tests the cohesive energies of 22 transition metals missed by 0.4 eV per atom on average, and a compound carries its elements' errors in proportion.", "The formation energy is relative to hcp Mg, hcp Zn, bcc W and N₂ molecules.", "Our list of phases has no other structure of this formula, so none was compared.", "The gap in r²SCAN is typically 20 to 30% too narrow, by our tests."], "structure": {"cell": {"a": 4.647, "c": 9.357}, "sites": [["Mg", "4d", 0, 0.5, 0.25], ["Zn", "2a", 0, 0, 0], ["W", "2b", 0, 0, 0.5], ["N", "8i", 0.2319, 0.2319, 0.3842]], "relaxed_in": "r²SCAN", "before_relaxation": {"source": "a calculated one from the Alexandria database", "space_group": "I-42m", "cell": {"a": 4.696, "c": 9.432}, "sites": [["Mg", "4d", 0, 0.5, 0.25], ["Zn", "2a", 0, 0, 0], ["W", "2b", 0, 0, 0.5], ["N", "8i", 0.2315, 0.2315, 0.3838]]}}, "values": {"formation_energy_eV_per_atom": -0.825, "energy_above_hull_meV_per_atom": 32, "cohesive_energy_eV_per_atom": 4.83, "band_gap_eV": 2.41, "gap_is_direct": false, "least_direct_gap_eV": 2.89, "density_g_per_cm3": 5.82, "volume_Å3_per_atom": 12.63, "magnetic_order": "none", "formation_energy_with_spin_orbit_eV_per_atom": -0.819, "band_gap_with_spin_orbit_eV": 2.4, "least_direct_gap_with_spin_orbit_eV": 2.8, "dimensions_of_bonding": 3, "is_polar": false, "nearest_neighbours_Å": {"W–N": 1.87, "Mg–N": 2.07, "Zn–N": 2.07}, "neighbours": {"Mg": "4 N at 2.07 Å [MgN₄ tetrahedron, angles 105 to 112°]", "Zn": "4 N at 2.07 Å [ZnN₄ tetrahedron, angles 106 to 117°]", "W": "4 N at 1.87 Å [WN₄ tetrahedron]", "N": "1 W at 1.87 Å, 1 Zn at 2.07 Å and 2 Mg at 2.07 Å"}, "shortest_distances_of_other_pairs_Å": {"Mg–Mg": 3.29, "Zn–W": 3.29, "Mg–Zn": 3.3, "Mg–W": 3.3}, "lowest_mixture_of_other_formulas": [{"formula": "Mg3WN4", "space_group": "Pmn2_1", "share_of_atoms": 0.667, "formation_energy_eV_per_atom": -1.076, "structure_is_from": "OQMD"}, {"formula": "Zn3WN4", "space_group": "Pmn2_1", "share_of_atoms": 0.333, "formation_energy_eV_per_atom": -0.42, "structure_is_from": "the Materials Project"}], "energy_above_that_mixture_meV_per_atom": 32}, "notes_on_the_results": {"notes": ["Through its 4 N, Mg shares corners with 4 Mg (Mg–N–Mg 105°), 4 Zn and 4 W. Through its 4 N, Zn shares corners with 8 Mg and 4 W. Through its 4 N, W shares corners with 8 Mg and 4 Zn.", "No moments survive from a start with parallel spins.", "The band gap is indirect, from a point near k = (0.44, 0, 0) to the zone-boundary point k = (0, 0, 1). The least direct gap lies at the zone-boundary point k = (0, 0, 1). Here k is in the reciprocal axes of the conventional cell."]}, "run_times": {"relaxation_and_ground_state": ["The learned potential PET-MAD, first guess at the structure, which DFT may not use (8 atoms): 8 s on 4 vCPUs (Intel Xeon).", "r²SCAN single point, 3 runs (8 atoms): from 6 s (75 k-points) to 11 s (400 k-points) on 4 vCPUs (AMD EPYC), summing to 28 s.", "r²SCAN relaxation (8 atoms, 5×5×5 k-mesh, 5 steps): 9 s on 4 vCPUs (AMD EPYC).", "r²SCAN single point with band energies, 2 runs (8 atoms, 5×5×5 k-mesh): 6 s (bands at 10 k-points) and 9 s (bands at 70 k-points) on 4 vCPUs (AMD EPYC).", "r²SCAN+SOC single point with band energies (8 atoms, 75 k-points, bands at 9 k-points): 12 s on 4 vCPUs (AMD EPYC).", "Together these used 4.8 vCPU-minutes."]}}